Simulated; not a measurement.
{"formula": "C20H20Br4I2N4", "space_group": "P-1", "property": "band gap under pressure", "method": {"name": "r²SCAN+rVV10, from cells of slightly less and more volume with the shape and atoms relaxed, at 0 K", "program": "dft", "known_error": "In our tests of r²SCAN on nine mostly stiff crystals without moments, the gap's dE/d ln V was on average 1.0 eV from the measured one and its dE/dP 7 meV per GPa, though a soft crystal's error per GPa can be many times that."}, "notes": ["Its molecules, chains or layers are only weakly bound to one another, so the modulus, and any slope per GPa, is rough.", "The slopes leave out spin–orbit coupling, which can change them.", "The remaining notes are on the crystal's structure and ground state.", "In a crystal of molecules, the gap in r²SCAN+rVV10 was typically 35 to 45% narrower than by G₀W₀ in our tests."], "caution": "Some of these results are doubtful; see the notes after them.", "values": {"gap_slope_with_pressure_meV_per_GPa": -39.6, "gap_slope_with_log_volume_eV": 0.5, "least_direct_gap_slope_with_log_volume_eV": 0.33, "hydrostatic_bulk_modulus_GPa": 12.6}, "structure": {"cell": {"a": 8.21, "b": 9.26, "c": 9.657, "alpha": 101.79, "beta": 108.66, "gamma": 113.31}, "sites": [["C", "2i", 0.0662, 0.3844, 0.0119], ["C", "2i", 0.0578, 0.882, 0.6989], ["C", "2i", 0.1258, 0.376, 0.5366], ["C", "2i", 0.1374, 0.6776, 0.0694], ["C", "2i", 0.127, 0.8752, 0.4634], ["C", "2i", 0.1602, 0.4738, 0.6867], ["C", "2i", 0.2014, 0.5593, 0.0801], ["C", "2i", 0.2428, 0.4624, 0.4689], ["C", "2i", 0.3008, 0.6439, 0.7568], ["C", "2i", 0.3785, 0.6333, 0.5494], ["H", "2i", 0.0672, 0.107, 0.2932], ["H", "2i", 0.0308, 0.854, 0.3439], ["H", "2i", 0.0764, 0.4187, 0.7467], ["H", "2i", 0.0984, 0.818, 0.7762], ["H", "2i", 0.1835, 0.009, 0.7432], ["H", "2i", 0.2299, 0.8301, 0.456], ["H", "2i", 0.2294, 0.3974, 0.3557], ["H", "2i", 0.2129, 1.0114, 0.5326], ["H", "2i", 0.3297, 0.7205, 0.8725], ["H", "2i", 0.469, 0.7009, 0.4982], ["N", "2i", 0.011, 0.7915, 0.5377], ["N", "2i", 0.4083, 0.7254, 0.6906], ["I", "2i", 0.3448, 0.9468, 0.1756], ["Br", "2i", 0.1619, 0.2299, 0.0298], ["Br", "2i", 0.4754, 0.6331, 0.1846]], "relaxed_in": "r²SCAN+rVV10", "starting_structure": "a measured one from the Crystallography Open Database"}, "ground_state": {"method": "r²SCAN+rVV10", "program": "dft", "energy_above_hull_meV_per_atom": 332, "band_gap_eV": 2.33, "band_gap_with_spin_orbit_eV": 2.34, "magnetic_order": "none"}, "notes_on_the_results": {"notes": ["With 2% less and more volume (steps of 0.02 in ln V), and the shape and atoms relaxed, the pressure changes by +0.27 and −0.23 GPa, which is a bulk modulus of 12.6 GPa. Each 1% of volume changes a by 0.45%, b by 0.13% and c by 0.45%, and the angles too.", "The r²SCAN+rVV10 gap changes by −10 meV when squeezed and by +10 meV when stretched, so dE/d ln V is 0.50 eV and dE/dP is −39.6 meV per GPa.", "The least direct gap changes by −6 meV when squeezed and by +7 meV when stretched, so its dE/d ln V is 0.33 eV and its dE/dP is −26.4 meV per GPa.", "A slope of under 1 eV in the volume is within the method's error, so even its sign is unsure."]}, "run_times": {"this_property": ["r²SCAN+rVV10 relaxation in a fixed cell, 11 runs (50 atoms, 80 k-points): from 48 s (3 steps) to 3.1 min (6 steps) on 16 vCPUs (Intel Xeon), summing to 23 min.", "r²SCAN+rVV10 single point with band energies, 3 runs (50 atoms, 3×3×3 k-mesh, bands at 66 k-points): 27 to 48 s each on 16 vCPUs (Intel Xeon), summing to 1.8 min.", "Together these used 6.7 vCPU-hours."]}}